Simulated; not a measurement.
{"guest": "H", "face": "Rh(111)", "about": "H on the face and between the atoms under it. That bears on whether it gathers at the face of a growing film of Rh, or is buried in it. The face was cut from the crystal with a = 3.81 Å. In r²SCAN+rVV10 a thinner clean slab has a lower magnetic state, which isn't used.", "coverage": "6 H atoms in the cell, or 10.6 on each nm². One goes under the face while the others stay on their sites.", "method": "Plane-wave PAW DFT in VASP 6.6.1, with its usual datasets at 450 eV. rev-vdW-DF2 made the structures, from the proposals of the learned potential PET-MAD. RPBE, BEEF-vdW and r²SCAN+rVV10 are single points on those, with all lengths scaled to each one's own lattice. The face is an ideal one, in a small cell with no other defect, and energies are electronic unless they say otherwise. The slab is Rh54, 10.9 Å thick with its lowest 18 atoms held, in a cell of 0.56 nm² by 24.5 Å. Its k-mesh is 3×3 for structures and 4×4 shifted for energies, which are extrapolated from a Gaussian smearing of 0.2 eV, and have a dipole correction. The slab's runs have no spin, and each state was tested for a magnet from one start in rev-vdW-DF2. Against rev-vdW-DF2's, lengths are +1.2% in RPBE, +1.2% in BEEF-vdW, -0.3% in r²SCAN+rVV10. A depth is measured from the surface that a ball of radius 4 Å traces as it rolls over the film's nuclei. An atom is on the face where that is negative, shallow down to 2.15 Å, and deep from there to 4.3 Å.", "search": "PET-MAD relaxed 64 layers on the lone atom's sites, and DFT 3 of them. The layer is the lowest whose atoms all stay apart and on the face. The atom that goes under is PET-MAD's most weakly bound, among those whose removal moves no other by over 0.9 Å, if there are any. PET-MAD relaxed 480 starts of that atom, on the face and under it, and found 31 minima that leave the other atoms on their sites. DFT relaxed the lowest few of each zone. A zone's state is the lowest that ended there. Any structure in which whole planes of the film had slid was set aside, even if lower, since these values are for the unfaulted film. PET-MAD then tried 95 bands between near minima, and 48 pushes of the atom. A top is the highest saddle that DFT converged on the lowest route that was found between two states, and was followed down on both sides. A route may begin at any site on the face whose depth is less than −0.8 Å, since moves along the face are taken to be easier. A lower state or route may exist, and a hop this near the face needn't have the bulk's barrier.", "known_errors": ["Our check against measurements, mostly quoted ones, had only lone atoms in pure metals, with no halogen and only two on a lattice site. It added the interstitials' zero-point energies. For the deepest H's energy against the enthalpy of solution in the bulk, in 14 cases (H), rev-vdW-DF2 was off by a mean 0.11 eV (24% of their mean size), and by 21% in the changes between them, which met our mark. The first figure is 42% in RPBE, 52% in BEEF-vdW and 23% in r²SCAN+rVV10. For the face's state against the deepest, beside the enthalpy of segregation, in 15 cases (C, S, Si and H), rev-vdW-DF2 was off by a mean 0.29 eV (23% of their mean size), and by 56% in the changes between them, which missed our mark. The first figure is 25% in RPBE, 25% in BEEF-vdW and 30% in r²SCAN+rVV10. Those on a lattice site were off by 0.70 eV (50%) and 0.75 eV (79%), against measurements that we had marked beforehand as weak.", "For the barriers against measured ones, most of which are of diffusion in the bulk and were set beside the inner hop's, in 15 cases (C, H, N and O), rev-vdW-DF2 was off by a mean 0.24 eV (18% of their mean size), and by 34% in the changes between them, which missed our mark. The first figure is 17% in RPBE, 19% in BEEF-vdW and 19% in r²SCAN+rVV10.", "In random samples, the differences between a case's states and tops moved by a mean 0.01 eV (1% of their mean size) and at most 0.10 eV, in 174 cases, with two more k-points each way in rev-vdW-DF2. Lone atoms' formation energies then moved by a mean 0.01 eV (1% of their mean size) and at most 0.14 eV, in 171 cases. The Bader charges' grid wasn't tested.", "Our DFT code, a second code with its own datasets, differed on the energies between states and tops by a mean 0.02 eV (1% of their mean size) and at most 0.14 eV, in 122 cases, and in r²SCAN+rVV10 by a mean 0.02 eV (1% of their mean size) and at most 0.15 eV, in 122 cases. It didn't repeat the formation energies.", "On lattice sites, a larger slab moved those differences in rev-vdW-DF2 by a mean 0.11 eV (13% of their mean size) and at most 0.53 eV, in 18 cases, and the formation energies by a mean 0.09 eV (5% of their mean size) and at most 0.59 eV, in 20 cases.", "Between the atoms, a larger slab moved those differences in rev-vdW-DF2 by a mean 0.08 eV (4% of their mean size) and at most 0.37 eV, in 9 cases, and the formation energies by a mean 0.05 eV (4% of their mean size) and at most 0.20 eV, in 9 cases.", "With three times the starts, on the same potential, 1 of 119 states and 1 of 15 tops were new or over 0.05 eV lower."], "states": {"on the face": {"mean_formation_energy_eV": {"from": "½ H2, in the gas", "rev-vdW-DF2": -0.5, "RPBE": -0.36, "BEEF-vdW": -0.29, "r²SCAN+rVV10": -0.59, "range": "0.30 eV, 69% of their mean size", "signs": "agree"}, "in_rev-vdW-DF2": {"depth_Å": -1.28, "height_over_the_clean_face's_outermost_atoms_Å": 1.01, "nearest_neighbours_Å": {"Rh": [1.85, 1.85, 1.85]}, "nearest_other_guest_Å": 2.69, "bader_charge_e": -0.13, "largest_move_of_a_film_atom_Å": 0.04, "strain_energy_of_the_film_without_its_guests_on_the_structures_mesh_eV": 0.06, "wavenumbers_cm-1": "776 787 1126", "it_and_its_neighbours_Å": "H 0.00 0.00 1.01; Rh 0.02 -1.56 0.03; Rh 1.34 0.80 0.03; Rh -1.37 0.77 0.03; H -4.04 2.33 1.01; H -1.35 -2.33 1.01; H -1.35 2.33 1.01; H 2.69 0.00 1.01; H -4.04 -2.33 1.01"}}, "shallow": {"energy_over_that_on_the_face_eV": {"rev-vdW-DF2": 0.7, "RPBE": 0.62, "BEEF-vdW": 0.62, "r²SCAN+rVV10": 0.73, "range": "0.11 eV, 16% of their mean size", "signs": "agree"}, "in_rev-vdW-DF2": {"depth_Å": 0.63, "height_over_the_clean_face's_outermost_atoms_Å": -0.86, "nearest_neighbours_Å": {"Rh": [1.83, 1.84, 1.85, 2.04, 2.04, 2.07]}, "nearest_other_guest_Å": 3.29, "bader_charge_e": -0.07, "largest_move_of_a_film_atom_Å": 0.1, "strain_energy_of_the_film_without_its_guests_on_the_structures_mesh_eV": 0.2, "wavenumbers_cm-1": "672 765 801", "it_and_its_neighbours_Å": "H 0.00 0.00 -0.86; Rh -1.36 0.78 0.09; Rh 0.03 -1.59 0.08; Rh 1.42 0.75 0.06; Rh 0.02 1.56 -2.17; Rh -1.35 -0.80 -2.17; Rh 1.38 -0.80 -2.18; H -1.33 2.34 1.04; H 1.39 -2.34 1.03; H 1.38 2.32 1.03; H -2.72 -0.03 1.03; H -1.35 -2.36 1.02"}}, "deep": {"energy_over_that_on_the_face_eV": {"rev-vdW-DF2": 0.79, "RPBE": 0.72, "BEEF-vdW": 0.72, "r²SCAN+rVV10": 0.83, "range": "0.11 eV, 14% of their mean size", "signs": "agree"}, "in_rev-vdW-DF2": {"depth_Å": 3.2, "height_over_the_clean_face's_outermost_atoms_Å": -3.28, "nearest_neighbours_Å": {"Rh": [1.92, 1.92, 1.93, 1.96, 1.96, 1.97]}, "nearest_other_guest_Å": 4.57, "bader_charge_e": -0.06, "largest_move_of_a_film_atom_Å": 0.07, "strain_energy_of_the_film_without_its_guests_on_the_structures_mesh_eV": 0.17, "wavenumbers_cm-1": "594 624 633", "it_and_its_neighbours_Å": "H 0.00 0.00 -3.28; Rh 0.00 1.59 -4.35; Rh -1.37 -0.79 -4.37; Rh 1.38 -0.79 -4.37; Rh 0.01 -1.57 -2.11; Rh 1.38 0.79 -2.13; Rh -1.37 0.79 -2.12; H 2.70 -3.10 1.05; H 1.35 -0.75 1.03; H -2.67 -3.11 1.04; H -2.71 1.55 1.02; H -1.34 -0.78 1.02"}}}, "barriers": {"rates": "By transition-state theory for one atom, at kT/h over the highest in free energy of the top and the two states, with no tunnelling or count of equivalent paths. Only that atom vibrates, harmonically and as in rev-vdW-DF2, with modes under 50 cm⁻¹ raised to that. At a top it has the two modes across its own motion.", "°C": [200, 300, 400], "from the face to the shallow state": {"route": "PET-MAD's route has 1 saddle. DFT tried the tops of 3 routes.", "inward": {"barrier_eV": {"rev-vdW-DF2": 0.83, "RPBE": 0.73, "BEEF-vdW": 0.75, "r²SCAN+rVV10": 0.85, "range": "0.12 eV, 15% of their mean size"}, "rev-vdW-DF2_zero_point_change_to_the_top_eV": 0.03, "rev-vdW-DF2_prefactor_at_300_°C_per_s": "8.6e+12", "log10_rate_constant_per_s": {"rev-vdW-DF2": [3.7, 5.3, 6.5], "RPBE": [4.8, 6.3, 7.3], "BEEF-vdW": [4.6, 6.1, 7.1], "r²SCAN+rVV10": [3.5, 5.2, 6.3], "range": [1.3, 1.1, 1.0]}}, "outward": {"barrier_eV": {"rev-vdW-DF2": 0.13, "RPBE": 0.11, "BEEF-vdW": 0.13, "r²SCAN+rVV10": 0.12, "range": "0.02 eV, 16% of their mean size"}, "rev-vdW-DF2_zero_point_change_to_the_top_eV": 0.06, "rev-vdW-DF2_prefactor_at_300_°C_per_s": "7.5e+12", "log10_rate_constant_per_s": {"rev-vdW-DF2": [10.8, 11.2, 11.4], "RPBE": [11.0, 11.4, 11.6], "BEEF-vdW": [10.9, 11.2, 11.5], "r²SCAN+rVV10": [10.9, 11.3, 11.5], "range": [0.2, 0.2, 0.2]}}, "top_in_rev-vdW-DF2": {"depth_Å": -0.11, "height_over_the_clean_face's_outermost_atoms_Å": -0.17, "nearest_neighbours_Å": {"Rh": [1.68, 1.68, 1.68]}, "nearest_other_guest_Å": 2.95, "bader_charge_e": -0.12, "largest_move_of_a_film_atom_Å": 0.14, "strain_energy_of_the_film_without_its_guests_on_the_structures_mesh_eV": 0.28, "wavenumbers_cm-1": "1567 1647", "it_and_its_neighbours_Å": "H 0.00 0.00 -0.17; Rh -1.45 0.80 0.08; Rh 1.47 0.78 0.05; Rh 0.01 -1.67 0.06; H -1.34 2.35 1.05; H 1.38 -2.34 1.04; H 1.35 2.33 1.03; H -2.75 -0.06 1.05; H -1.38 -2.36 1.03"}, "minima_on_its_two_sides_in_rev-vdW-DF2": {"outer": {"is": "on the face", "depth_Å": -1.26, "eV_against_the_top_on_the_structures_mesh": -0.8}, "inner": {"is": "shallow", "depth_Å": 0.63, "eV_against_the_top_on_the_structures_mesh": -0.12}}}, "from the shallow state to the deep state": {"route": "PET-MAD's route has 2 saddles, of which DFT tried the highest 2.", "inward": {"barrier_eV": {"rev-vdW-DF2": 0.53, "RPBE": 0.5, "BEEF-vdW": 0.49, "r²SCAN+rVV10": 0.53, "range": "0.04 eV, 8% of their mean size"}, "rev-vdW-DF2_zero_point_change_to_the_top_eV": 0.06, "rev-vdW-DF2_prefactor_at_300_°C_per_s": "7.4e+12", "log10_rate_constant_per_s": {"rev-vdW-DF2": [6.6, 7.7, 8.5], "RPBE": [6.9, 7.9, 8.7], "BEEF-vdW": [7.0, 8.0, 8.8], "r²SCAN+rVV10": [6.6, 7.7, 8.5], "range": [0.4, 0.3, 0.3]}}, "outward": {"barrier_eV": {"rev-vdW-DF2": 0.43, "RPBE": 0.39, "BEEF-vdW": 0.39, "r²SCAN+rVV10": 0.43, "range": "0.04 eV, 10% of their mean size"}, "rev-vdW-DF2_zero_point_change_to_the_top_eV": 0.09, "rev-vdW-DF2_prefactor_at_300_°C_per_s": "6.0e+12", "log10_rate_constant_per_s": {"rev-vdW-DF2": [7.3, 8.2, 8.9], "RPBE": [7.7, 8.6, 9.2], "BEEF-vdW": [7.7, 8.6, 9.2], "r²SCAN+rVV10": [7.3, 8.3, 8.9], "range": [0.4, 0.4, 0.3]}}, "top_in_rev-vdW-DF2": {"depth_Å": 1.9, "height_over_the_clean_face's_outermost_atoms_Å": -2.15, "nearest_neighbours_Å": {"Rh": [1.67, 1.67, 1.68]}, "nearest_other_guest_Å": 4.14, "bader_charge_e": -0.1, "largest_move_of_a_film_atom_Å": 0.12, "strain_energy_of_the_film_without_its_guests_on_the_structures_mesh_eV": 0.41, "wavenumbers_cm-1": "1606 1622", "it_and_its_neighbours_Å": "H 0.00 0.00 -2.15; Rh -1.45 -0.83 -2.14; Rh 1.45 -0.84 -2.16; Rh 0.00 1.68 -2.14; H -1.35 2.32 1.03; H 1.34 -2.30 1.02; H 1.37 2.31 1.02; H -2.70 0.01 1.02; H -1.33 -2.32 1.01"}, "minima_on_its_two_sides_in_rev-vdW-DF2": {"outer": {"is": "shallow", "depth_Å": 0.62, "eV_against_the_top_on_the_structures_mesh": -0.52}, "inner": {"is": "deep", "depth_Å": 2.46, "eV_against_the_top_on_the_structures_mesh": -0.15}}}}, "run_times": ["rev-vdW-DF2 single points on a crystal at several volumes in VASP (1 atoms): 361 s on 16 vCPUs (AMD EPYC).", "RPBE single points on a crystal at several volumes in VASP (1 atoms): 28 s on 16 vCPUs (Intel Xeon).", "BEEF-vdW single points on a crystal at several volumes in VASP (1 atoms): 242 s on 16 vCPUs (Intel Xeon).", "r²SCAN+rVV10 single points on a crystal at several volumes in VASP (1 atoms): 82 s on 16 vCPUs (AMD EPYC).", "a search with the learned potential PET-MAD, 9 runs (54 to 60 atoms): 11 to 3,303 s each on 16 vCPUs (AMD EPYC, Intel Xeon).", "rev-vdW-DF2 relaxation of a slab in VASP, with the learned potential PET-MAD choosing the steps, 17 runs (54 to 60 atoms): 791 to 2,401 s each on 16 vCPUs (AMD EPYC, Intel Xeon).", "rev-vdW-DF2 single point on a slab in VASP, with Bader's charges by critic2, 10 runs (54 to 60 atoms): 791 to 1,184 s each on 16 vCPUs (AMD EPYC, Intel Xeon).", "RPBE, BEEF-vdW and r²SCAN+rVV10 single points on a slab in VASP, 6 runs (54 to 60 atoms): 2,144 to 5,445 s each on 16 vCPUs (AMD EPYC).", "rev-vdW-DF2 test for spin in VASP (54 atoms): 7,492 s on 16 vCPUs (AMD EPYC).", "rev-vdW-DF2 test for spin, force constants of a guest, and single point without it in VASP, 5 runs (60 atoms): 3,314 to 4,615 s each on 16 vCPUs (AMD EPYC).", "rev-vdW-DF2 search for a saddle in VASP, with the learned potential PET-MAD choosing the steps, 5 runs (60 atoms): 1,896 to 2,271 s each on 16 vCPUs (AMD EPYC).", "rev-vdW-DF2 relaxations from a saddle's two sides in VASP, with the learned potential PET-MAD choosing the steps, 2 runs (60 atoms): 3,156 to 4,080 s each on 16 vCPUs (AMD EPYC, Intel Xeon).", "rev-vdW-DF2 relaxation of a molecule, and its single points in four functionals, in VASP (2 atoms): 132 s on 16 vCPUs (AMD EPYC)."]}